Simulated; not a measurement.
{"formula": "NaAlGe", "space_group": "P4/nmm", "property": "relaxed structure and ground state", "method": {"name": "B3LYP", "program": "dft", "in_general": "The crystal is relaxed with density functional theory in a plane-wave PAW code, using B3LYP, a hybrid functional that was fitted to molecules, with a fifth of exact exchange, with spin. DFT starts from a learned potential's guess (PET-MAD or PET-OMat) where that lies near the starting structure, and from the starting structure too where the guess goes far. A few collinear magnetic orders are tried wherever a moment survives, and the relaxation keeps the starting symmetry unless such an order lowers it. All this is at 0 K, for perfectly ordered crystals, without zero-point energy, spin–orbit coupling, a Hubbard U or long-range dispersion forces. Here r²SCAN relaxes each crystal first and searches its magnetic orders. B3LYP then relaxes it again on a coarser k-mesh, and its energy is corrected to the usual mesh by the change that r²SCAN shows between the two. In HSE06, where we tested it, that leaves an error of about 2 meV per atom in an insulator, and up to 20 in a metal. Where both functionals give a crystal no moments and a gap of over 0.15 eV, and r²SCAN shows that the coarser mesh displaces its structure, that is corrected in the same way."}, "notes": ["B3LYP began from r²SCAN's result, and ran on a coarser k-mesh. Its energy is corrected to the usual mesh by the change that r²SCAN shows between the two, which in a metal leaves it uncertain by 5 to 20 meV per atom."], "caution": "Some of these results are doubtful; see the notes after them.", "values": {"volume_Å3_per_atom": 21.87, "density_g_per_cm3": 3.1, "formation_energy_eV_per_atom": -0.309, "magnetic_order": "none"}, "structure": {"origin_choice": 2, "cell": {"a": 4.206, "c": 7.417}, "sites": [["Na", "2c", 0.25, 0.25, 0.3651], ["Al", "2a", 0.75, 0.25, 0], ["Ge", "2c", 0.25, 0.25, 0.7885]], "relaxed_in": "B3LYP", "starting_structure": "a measured one from the Crystallography Open Database", "before_relaxation": {"space_group": "P4/nmm", "origin_choice": 2, "cell": {"a": 4.164, "c": 7.427}, "sites": [["Na", "2c", 0.25, 0.25, 0.382], ["Al", "2a", 0.75, 0.25, 0], ["Ge", "2c", 0.25, 0.25, 0.783]]}}, "measured": ["Measured at an unlisted temperature: a = 4.164 Å and c = 7.427 Å (Zeitschrift für Naturforschung B 34, 352, 1979; COD 7221266). The relaxed volume is 1.9% larger. In the measured cell, the relaxed fractional coordinates put every atom within 0.13 Å of its measured place. One Na atom's 4 nearest Na in the measured crystal lie at a mean of 3.43 Å, and in the relaxed one the same atoms lie at a mean of 3.58 Å. One Na atom's 4 nearest Al in the measured crystal lie at a mean of 3.52 Å, and in the relaxed one the same atoms lie at a mean of 3.43 Å. Either the calculation or the measurement may be at fault, since published coordinates are often much less sure than the cell."], "notes_on_the_results": {"notes": ["Relaxed NaAlGe: space group P4/nmm, 6 atoms in the primitive cell, 21.87 Å³ per atom, 3.10 g/cm³", "Neighbours: Na has 5 Ge (1 at 3.14 and 4 at 3.18 Å), 4 Al at 3.43 Å and 4 Na at 3.58 Å. Al has 4 Ge at 2.62 Å, 4 Al at 2.97 Å and 4 Na at 3.43 Å. Ge has 4 Al at 2.62 Å and 5 Na (1 at 3.14 and 4 at 3.18 Å).", "DFT ends in this structure both from the starting structure and from a learned potential's guess. Those two relaxations were in r²SCAN, from whose result B3LYP went on.", "Formation energy: −0.309 eV per atom, from bcc Na (space group Im-3m), fcc Al (space group Fm-3m) and Ge (space group Fd-3m).", "Magnetism: no moments.", "r²SCAN had relaxed the crystal to 21.06 Å³ per atom.", "Band gap (B3LYP): not settled. The run ends with no gap, but an unscreened hybrid keeps a slight overlap of bands that its start had, so a gap of a few tenths of an eV isn't ruled out."]}, "run_times": {"this_calculation": ["r²SCAN single point, 7 runs (6 atoms): from 5 s (108 k-points) to 9 s (648 k-points) on 4 vCPUs (AMD EPYC), summing to 54 s.", "r²SCAN relaxation, 2 runs (6 atoms): 10 s (128 k-points, 4 steps) and 14 s (294 k-points, 6 steps) on 4 vCPUs (Intel Xeon).", "B3LYP relaxation (6 atoms, 108 k-points, 5 steps): 59 s on 16 vCPUs (AMD EPYC).", "Together these used 21 vCPU-minutes."]}}